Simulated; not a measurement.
{"formula": "MgSe2O5", "space_group": "Pbcn", "property": "point defect", "of": {"defect": "interstitial H"}, "method": {"name": "HSE06 supercell at one k-point, with the atoms held where r²SCAN left them after a search in PBEsol, and corrected for its size", "program": "VASP 6.6.1, with our DFT code for the band gap and the permittivities, and pydefect 0.10.1 for the correction", "known_error": "This sort of defect wasn't checked systematically, but donors' levels deeper than 0.1 eV were 0.3 eV from measured ones on average, and anion vacancies' 0.5 eV."}, "notes": ["Charges from +1 to −1 were calculated, in a supercell of 128 atoms whose images lie 12.4 Å apart. There, at one mean-value k-point, away from Γ, VASP relaxed twelve defect structures with PBEsol, and then, with r²SCAN, the best at each charge that the defect held. A relaxation stops, often at its first step in the second functional, once it is predicted to gain under 4 meV more in the first or 8 meV in the second, and that gain is counted. One that runs out of steps may have up to 50 meV left. The size correction (after Kumagai and Oba) uses a static permittivity of 6.8 to 11.4 by axis.", "Only its likeliest places were calculated, so a lower one may have been missed. Only the nearest neighbours are listed, so longer bonds may be left out.", "The remaining notes are on the crystal's structure and ground state.", "The gap in r²SCAN is typically 20 to 30% too narrow, by our tests."], "caution": "Some of these results are doubtful; see the notes after them.", "structure": {"cell": {"a": 6.825, "b": 10.39, "c": 6.044}, "sites": [["Mg", "4c", 0, 0.0601, 0.25], ["Se", "8d", 0.1329, 0.3456, 0.0304], ["O", "4c", 0, 0.4315, 0.25], ["O", "8d", 0.1576, 0.0679, 0.5477], ["O", "8d", 0.1912, 0.2086, 0.1572]], "relaxed_in": "r²SCAN", "starting_structure": "a calculated one from the Materials Project"}, "values": {"host_band_gap_eV": 4.4, "stable_charges": [1, -1], "transition_levels": [{"charges": "+1/-1", "above_valence_band_eV": 2.77, "below_conduction_band_eV": 1.62}]}, "ground_state": {"method": "r²SCAN", "program": "our DFT code", "energy_above_hull_meV_per_atom": 0, "magnetic_order": "none"}, "notes_on_the_results": {"notes": ["VASP then ran HSE06 on four of the defect's structures and on the perfect cell, with the atoms held. Those are the states that were stable in r²SCAN or might become so, and the hybrid hasn't tested any other charge. The valence-band top is the perfect cell's highest level, moved by r²SCAN's step from its k-point to the true top, and the gap of 4.4 eV is HSE06's by our DFT code.", "As the Fermi level rises through the gap, the defect's charge goes from +1 to −1. (+1/−1) lies 2.77 eV above the valence-band top and 1.62 eV below the conduction-band bottom. It takes more than one electron at once (negative U), and there the charge 0 lies 0.18 eV higher.", "Counting from the valence-band top, the study from r²SCAN's energies, in the same gap, has (+1/0) at 2.29 eV; (0/−1) unsettled at 3.12 eV. That study's energy at a charge of 0 isn't plain r²SCAN's, whose self-interaction tends to spread a carrier. The trapped electron's energy is taken from its orbital, as calculated in the same structure without that carrier.", "At a charge of +1, it has 1 O at 0.97 Å. At a charge of −1, it has 1 O at 0.97 Å.", "At a charge of −1, HSE06 leaves a force of 0.9 eV/Å, net of any in the perfect cell, on an atom, so that state might gain up to some tenths of an eV by relaxing. With self-interaction taken out, the study in r²SCAN traps an electron 2.10 eV from the conduction-band bottom, at a charge of 0. Methods can differ by half an eV or more on such a carrier, even on one structure.", "In r²SCAN the lowest state at a charge of −1 came from the proton's own structure, and lies 0.32 eV below the best from the other starting structures. From +1 to that state the H stays bonded to O, and one Se–O bond lengthens from 1.85 to 2.79 Å.", "HSE06 often makes so wide a gap too narrow, by a few tenths of an eV or, in the widest, by over 2 eV, so levels may lie further from one edge or both than is given, and one just inside the true gap may be missed."]}, "run_times": {"this_property": ["Our DFT code, r²SCAN single point (32 atoms, 24 k-points): 16 s on 4 vCPUs (AMD EPYC).", "Our DFT code, HSE06 single point with band energies (32 atoms, 18 k-points, bands at 1 k-point): 92 s on 16 vCPUs (AMD EPYC).", "Our DFT code, r²SCAN single point with band energies (32 atoms, 75 k-points, bands at 4 k-points): 11 s on 16 vCPUs (AMD EPYC).", "Our DFT code, r²SCAN DFPT Γ-point phonons, permittivity and Born charges with their ground state (32 atoms, 24 k-points, further k-points of its own for the field's response): 2.1 min on 16 vCPUs (AMD EPYC).", "pydefect, finite-size charge corrections, 23 runs: 2 to 3 s each on 4 vCPUs (AMD EPYC), summing to 55 s.", "Its runs, timed or not, include those on the perfect crystal, and the semilocal search for the defect's structures."]}}